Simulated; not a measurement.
{"formula": "Rb2FeI4", "space_group": "P2_1", "property": "effective masses", "method": {"name": "r²SCAN+U+rVV10 without spin–orbit coupling or phonons, as the bare bands' conductivity masses, averaged over each edge's carriers at 300 K", "program": "The DFT code and BoltzTraP2 26.3.1"}, "notes": ["A carrier's mass is the harmonic mean over directions.", "The distance to the next band is the least at one k-point, among the states within 0.1 eV of the edge.", "Spin–orbit coupling on its heavy atoms can change the masses markedly.", "The moments are held in their order, which a real crystal may have lost at 300 K. Another order, even of nearly the same energy, can halve or double a heavy mass.", "Values are capped at 50 mₑ. A heavier mass is only rough, and the interpolation's noise can make it far too light.", "These masses can depend strongly on the U, and with the same U two codes differed by a quarter in one of our tests. Real carriers in such a crystal may hop as small polarons, which are left out.", "Coordinates of k are in the reciprocal axes of the conventional cell.", "The remaining notes are on the crystal's structure and ground state.", "In our tests on five chlorides and bromides, the gap in r²SCAN with a U was up to 1.5 eV too narrow.", "With spin–orbit coupling a gap in r²SCAN+U+rVV10 is usually too narrow, so it needn't be nearer the real one than the gap without.", "r²SCAN+U+rVV10 can choose the wrong magnetic order, or give one to a crystal that really has none."], "caution": "Some of these results are doubtful; see the notes after them.", "structure": {"cell": {"a": 7.684, "b": 8.155, "c": 10.189, "beta": 109.64}, "sites": [["Rb", "2a", 0.202, 0, 0.0432], ["Rb", "2a", 0.2796, -0.0058, 0.5785], ["Fe", "2a", 0.2106, 0.5207, 0.7917], ["I", "2a", 0.0008, 0.7548, 0.2684], ["I", "2a", 0.0329, 0.2656, 0.2756], ["I", "2a", 0.3826, 0.5432, 0.0655], ["I", "2a", 0.4169, 0.5263, 0.63]], "relaxed_in": "r²SCAN+U+rVV10 (U = 2.5 eV on Fe)", "starting_structure": "a calculated one from the Materials Project"}, "values": {"electron_mass_mₑ": "over 50", "electron_masses_by_direction_mₑ": {"along b": "over 50", "at 17° from [10−1]": "over 50", "along [101]": "over 50"}, "electron_density_of_states_mass_mₑ": 22, "effective_density_of_conduction_states_at_300_K_per_cm3": 2.7e+21, "conduction_bottom_at": "zone-boundary point k = (0, 0.5, 0.5)", "distance_to_the_next_conduction_band_of_its_spin_eV": 0.19, "hole_mass_mₑ": 4.5, "hole_masses_by_direction_mₑ": {"along b": 3.1, "along a": 3.1, "normal to the ab plane": "over 50"}, "hole_density_of_states_mass_mₑ": 5.2, "effective_density_of_valence_states_at_300_K_per_cm3": 3e+20, "valence_top_at": "zone-boundary point k = (0.5, 0.5, −0.5)", "distance_to_the_next_valence_band_of_its_spin_eV": 0.03}, "ground_state": {"method": "r²SCAN+U+rVV10", "program": "dft", "energy_above_hull_meV_per_atom": 0, "magnetic_order": "antiferromagnetic"}, "notes_on_the_results": {"notes": ["Electrons, whose edge lies at the zone-boundary point k = (0, 0.5, 0.5): 360 mₑ along b, 550 at 17° from [10−1] and 830 along [101], with a harmonic mean of 510. Their density-of-states mass, with all bands and valleys, is 22.4 mₑ. At the edge's own wavevector, the next band of its spin lies 0.21 eV higher. Among the states within 0.1 eV of the edge, that vertical distance falls to about 0.19 eV.", "Holes, whose edge lies at the zone-boundary point k = (0.5, 0.5, −0.5): 3.06 mₑ along b, 3.12 along a and 81 normal to the ab plane, with a harmonic mean of 4.54. Their density-of-states mass, with all bands and valleys, is 5.19 mₑ. At the edge's own wavevector, the next band of its spin lies 0.53 eV lower. Among the states within 0.1 eV of the edge, that vertical distance falls to about 0.03 eV."], "on_the_method": {"known_error": "We have no test on magnets or on bands as narrow as its electrons' and holes', whose masses depend strongly on the functional and the U, and whose real carriers often hop as small polarons."}}, "run_times": {"this_property": ["r²SCAN+U+rVV10 single point with band energies, 6 runs (14 atoms, 72 k-points, spin-polarised): from 47 s (bands at 1 k-point) to 3.9 min (bands at 320 k-points) on 16 vCPUs (AMD EPYC), summing to 17 min.", "BoltzTraP2, band interpolation and Boltzmann transport (14 atoms, 14 bands, 562 irreducible k-points): 8 s on 4 vCPUs (Intel Xeon).", "Together these used 4.5 vCPU-hours."]}}